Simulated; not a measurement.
{"formula": "Cs2PbUS4", "space_group": "P2/m", "property": "orbital make-up of the electronic states", "method": {"name": "r²SCAN+rVV10, with Löwdin's projections of the states", "program": "our DFT code", "known_error": "In our tests on 61 crystals, our DFT code and VASP agreed within 0.05 eV on a centre and 1 point on a share nine times in ten, but another choice of orbitals often changes a share by 10 to 60% of itself, and typically moves a centre by 0.1 eV, or by 0.3 for an early metal's d and 0.7 for a metal's p."}, "notes": ["Our DFT code projects the states on free atoms' orbitals, made orthogonal by Löwdin's method, and our own script averages over energy, so counts and shares are approximate.", "A shell's centre is the mean energy of the middle 80% of its filled states, over all its element's atoms, and its marks are the means around their 10% and 90% points. Its count includes its share of the bonds, so a formally empty shell has one too.", "Energies are from the valence-band top, and states are counted down to −12 eV, or −17 for Cs 5p, Pb 6s, Pb 6p, U 6d and S 3p. A shell may have gaps between its marks, so its centre is a mean and needn't be a level. Weight in a distant band can pull a mark far out, and the centre too.", "In reality the 5f states of U are much changed by spin–orbit coupling and by correlation, which are left out, so their figures are only a rough guide.", "The shares of the highest filled and the lowest empty state are means over any states that are degenerate with them. Those within 0.3 eV can differ, since a flatter band nearby can outweigh that state.", "The rest of the states lies in shells that aren't named, such as most elements' outer s, or in no orbital, as between the atoms. Most metals' empty p shells aren't projected on, so their neighbours' counts and shares take in part of that weight.", "The empty d shell of Cs isn't projected on, so the other atoms' shares take in part of that weight.", "The d shell of U is wide enough to take in part of the neighbours' states, so its weight in the filled states can be too high.", "These states are calculated without spin–orbit coupling, which would split Cs 5p and Pb 6p.", "The remaining notes are on the crystal's structure and ground state.", "A partly filled 5f shell has several states in r²SCAN, and a calculation can end in one that is up to 0.1 eV per atom above the lowest, with another gap and another ranking of the magnetic orders.", "The ground state's moments on uranium are the spins alone, without the orbital moments that spin–orbit coupling brings. The real moments on uranium, and their order, may be quite different, or they may vanish.", "r²SCAN puts the filled 5f levels of uranium too high and the empty ones too low, so the real gap may be much wider than r²SCAN's.", "r²SCAN+rVV10 can choose the wrong magnetic order, or give one to a crystal that really has none."], "caution": "The crystal's structure or ground state is in some doubt; see the notes after the results.", "structure": {"cell": {"a": 7.349, "b": 4.211, "c": 8.295, "beta": 106.66}, "sites": [["Cs", "1a", 0, 0, 0], ["Cs", "1e", 0.5, 0.5, 0], ["Pb", "1f", 0, 0.5, 0.5], ["U", "1g", 0.5, 0, 0.5], ["S", "2m", 0.2592, 0, 0.6881], ["S", "2n", 0.2916, 0.5, 0.3158]], "relaxed_in": "r²SCAN+rVV10", "starting_structure": "a calculated one from the Alexandria database"}, "values": {"filled_shells": {"Cs 5p": {"electrons_per_atom": 6.0, "centre_eV": -9.35, "lower_mark_eV": -9.9, "upper_mark_eV": -8.8}, "Pb 6s": {"electrons_per_atom": 1.9, "centre_eV": -7.19, "lower_mark_eV": -9.9, "upper_mark_eV": -1.4}, "Pb 6p": {"electrons_per_atom": 1.5, "centre_eV": null, "lower_mark_eV": null, "upper_mark_eV": -2.5}, "U 6d": {"electrons_per_atom": 2.3, "centre_eV": null, "lower_mark_eV": null, "upper_mark_eV": -2.0}, "U 5f": {"electrons_per_atom": 2.9, "centre_eV": -0.9, "lower_mark_eV": -2.5, "upper_mark_eV": -0.2}, "S 3p": {"electrons_per_atom": 4.8, "centre_eV": -2.73, "lower_mark_eV": -4.1, "upper_mark_eV": -1.7}}, "shares_within_0.3_eV_of_the_valence_band_top_percent": {"U 5f": 86, "S 3p": 9, "U 6d": 3, "Pb 6p": 1, "the rest": 2}, "shares_within_0.3_eV_of_the_conduction_band_bottom_percent": {"U 5f": 83, "S 3p": 11, "Pb 6p": 1, "the rest": 5}, "shares_of_the_highest_filled_state_percent": {"U 5f": 85, "S 3p": 14, "the rest": 1}, "shares_of_the_lowest_empty_state_percent": {"U 5f": 77, "S 3p": 11, "Pb 6p": 2, "the rest": 10}}, "ground_state": {"method": "r²SCAN+rVV10", "program": "our DFT code", "energy_above_hull_meV_per_atom": 0, "magnetic_order": "antiferromagnetic", "kind_of_order_is_decided_in_this_method": false}, "notes_on_the_results": {"notes": ["Part of Pb 6p lies far down, among the s bands, which pull its lower mark down to −12.5 eV, and can pull its centre too, which comes out at −4.46 eV, so neither is given as a value.", "Part of U 6d lies far down, among the s bands, which pull its lower mark down to −12.7 eV, and can pull its centre too, which comes out at −4.88 eV, so neither is given as a value.", "The highest energy at which Cs 5p holds most of the states is −8.76 eV, and the next band begins 0.45 eV above that.", "The remaining notes are on the crystal's structure and ground state.", "The magnetic order is undecided, since the lowest states are too close to rank with confidence.", "The gap depends on the order: in r²SCAN+rVV10 and on the same k-points, another state, with a net moment of 2.0 μB per formula unit, has a gap that is 0.05 eV narrower."]}, "run_times": {"this_property": ["Our DFT code, r²SCAN+rVV10 single point with density of states (16 atoms, 84 k-points, 364-point k-mesh for the density of states, spin-polarised): 1.7 min on 16 vCPUs (Intel Xeon)."]}}